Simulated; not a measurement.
{"formula": "Ti4Cu3Zn2", "space_group": "C2/m", "property": "orbital make-up of the electronic states", "method": {"name": "r²SCAN, with Löwdin's projections of the states", "program": "our DFT code", "known_error": "In our tests on 61 crystals, our DFT code and VASP agreed within 0.05 eV on a centre and 1 point on a share nine times in ten, but another choice of orbitals often changes a share by 10 to 60% of itself, and typically moves a centre by 0.1 eV, or by 0.3 for an early metal's d and 0.7 for a metal's p."}, "notes": ["Our DFT code projects the states on free atoms' orbitals, made orthogonal by Löwdin's method, and our own script averages over energy, so counts and shares are approximate.", "A shell's centre is the mean energy of the middle 80% of its filled states, over all its element's atoms, and its marks are the means around their 10% and 90% points. Its count includes its share of the bonds, so a formally empty shell has one too.", "In our tests against measurement (in arXiv:1505.05245 and arXiv:2007.11150), r²SCAN put the d states of Zn and Cd 1.6 to 3.2 eV too high.", "Energies are from the Fermi level, and states are counted down to −12 eV, or −17 for Ti 3d and Zn 3d. A shell may have gaps between its marks, so its centre is a mean and needn't be a level. Weight in a distant band can pull a mark far out, and the centre too.", "Densities of states are of both spins, and are converged to about 5%, except beside narrow peaks and in dips. Those at the Fermi level are averaged over about 0.1 eV, so beside a steep edge they take in its tail.", "The rest of the states lies in shells that aren't named, such as most elements' outer s, or in no orbital, as between the atoms. Most metals' empty p shells aren't projected on, so their neighbours' counts and shares take in part of that weight.", "The remaining notes are on the crystal's structure and ground state.", "r²SCAN can give a metal moments that are too large, or that the real one lacks, and can choose the wrong order."], "structure": {"cell": {"a": 8.651, "b": 4.024, "c": 7.971, "beta": 110.92}, "sites": [["Ti", "4i", 0.0236, 0, 0.3378], ["Ti", "4i", 0.341, 0, 0.1093], ["Cu", "2a", 0, 0, 0], ["Cu", "4i", 0.3457, 0, 0.448], ["Zn", "4i", 0.3083, 0, 0.7542]], "relaxed_in": "r²SCAN", "starting_structure": "a calculated one from the Alexandria database"}, "values": {"filled_shells": {"Ti 3d": {"electrons_per_atom": 3.1, "centre_eV": -1.54, "lower_mark_eV": -4.3, "upper_mark_eV": -0.3}, "Cu 3d": {"electrons_per_atom": 9.7, "centre_eV": -3.41, "lower_mark_eV": -4.2, "upper_mark_eV": -2.5}, "Zn 3d": {"electrons_per_atom": 9.9, "centre_eV": -7.25, "lower_mark_eV": -7.4, "upper_mark_eV": -7.1}}, "states_at_the_fermi_level_per_eV_per_atom": 0.65, "mean_states_per_eV_per_atom_in_ranges_from_the_fermi_level": {"−1.5 to 0 eV": 0.83, "−0.3 to 0 eV": 0.76, "0 to 0.3 eV": 0.6, "0 to 1.5 eV": 0.72}, "shares_at_the_fermi_level_percent": {"Ti 3d": 73, "Cu 3d": 8, "Zn 3d": 1, "the rest": 19}, "states_at_the_fermi_level_per_eV_per_atom_of_its_element": {"Ti 3d": 1.06, "Cu 3d": 0.16, "Zn 3d": 0.018}}, "ground_state": {"method": "r²SCAN", "program": "our DFT code", "energy_above_hull_meV_per_atom": 63, "magnetic_order": "antiferromagnetic"}, "notes_on_the_results": {"notes": ["Within 1.5 eV of the Fermi level the density of states, per eV and atom and averaged over about 0.1 eV, is highest (0.96) at +0.95 eV. Within 1.5 eV of the Fermi level it is lowest (0.40) at +0.50 eV."]}, "run_times": {"this_property": ["Our DFT code, r²SCAN single point with density of states (18 atoms, 405 k-points, 2,312-point k-mesh for the density of states, spin-polarised): 3.8 min on 16 vCPUs (AMD EPYC)."]}}